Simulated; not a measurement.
{"conductor": "Cu (fcc)", "boundary": "Σ7 (321)[-111] symmetric tilt boundary", "disorientation_deg": 38.2, "guest": "Ni", "series": ["The resistance that guests add to the Σ7 (321)[-111] symmetric tilt boundary of Cu (fcc)", "The resistance that Ni adds to conductors' grain boundaries"], "method": "Landauer transmission at zero bias between two semi-infinite perfect crystals, from plane-wave PAW DFT in our DFT code, in r²SCAN, PBEsol and LAK (the meta-GGA of Lebeda, Aschebrock and Kümmel), all on one structure. The junction's potential comes from a slab of 99 atoms, with about 15 Å or more of each crystal, k-points that span 38 Å or more, a Gaussian smearing of 0.1 eV and no search for lower electronic states. Each crystal's potential comes from a bulk run of its own. The plane waves fade out smoothly around 480 eV in r²SCAN, 360 eV in PBEsol and 570 eV in LAK. The conductance per area, G, is averaged over the electrons' energies at 300 K, with the atoms at rest, and is summed over 1,668 inequivalent k-points in r²SCAN, which the program refined. With G₁ and G₂ the perfect crystals' ballistic conductances, the specific resistance is 1/G − (1/G₁ + 1/G₂)/2, a formula that takes the arriving electrons' directions to be randomised. 1 fΩ m² is 10⁻¹⁵ Ω m². Those sizes and methods are of the cell with 4.18 guests per nm². The clean boundary has the same cutoffs, in its own repeat.", "structure_found_by": "The clean boundary is flat, ordered and at 0 K. 1,609 trials on interatomic potentials, ranked by the learned potential PET-MAD, proposed its forms. r²SCAN relaxed the best in a periodic bicrystal, whose boundaries are about 12 Å apart, and this is the lowest that ended soundly, or the simplest that ties with it. It was then set between two perfect crystals at r²SCAN's lattice, which were held at the offset of that bicrystal's grains, and r²SCAN relaxed the 18 Å between them again, in a slab with about 7 Å or more of each. At 1.05 guests per nm², a learned potential proposed the guest's sites, r²SCAN relaxed 14 of them, and the lowest sound one was taken. Each denser cell starts from that site in a smaller repeat, with no new search, so it needn't be the lowest form at its coverage, and whether it would form wasn't calculated. Every cell was relaxed as a bicrystal with guests at one of its two boundaries, whose grains could part and slide, and then between perfect crystals as the clean one was. The guests are an ordered array, and not a random one. The dilute guest had no moment over 0.1 μB, so no cell has spin.", "tests": "On 15 ordered grain boundaries in 11 conductors, 25 Å of each crystal in the slab changed the resistance by at most 0.5%. Relaxing a region about 10 Å thicker around each of those boundaries changed its resistance by at most 2%. As a second code, SIESTA with TBtrans repeated 200 of our smaller ordered boundaries in PBEsol, on the same structures and by the same formula. Of those, 95 had a guest, and 183 were drawn at random. It gave no result on 2 more. Our DFT code's whole resistance differed from SIESTA's by a median 1.3%, and by at most 20%. In seven null tests, in which the guest was the host's own atom in a shaken supercell, the resistance came within 1.5% of the clean boundary's, and our margin for a real change is twice that. Without the refined run, what the guests add in the main method moved by a median 0.2% of the clean boundary's resistance, and by at most 3%, in 51 cells of 19 cases. A null test at copper's coherent twin was then 3.6% off, so without that run the margin is 7% at a boundary that reflects under a tenth.", "lab_check": "We found no usable measurement of what a known amount of an impurity adds to a boundary's resistance. On elemental metals' clean boundaries this method missed its lab check, as in earlier studies, since real polycrystals resisted up to several times as much.", "the_dilute_site": {"about": "In r²SCAN, PBEsol and RPBE, on r²SCAN's structures, scaled to each method's lattice, at a fixed length and at 0 K. A negative energy favours the boundary over the guest's lowest site in the bulk. In 20 tests, twice the area moved such an energy by about 0.04 eV on average (3 to 6% of the mean size), and by 0.2 eV at most. The lab check above isn't of these energies.", "sort": "in place of Cu", "distance_from_the_boundary's_plane_A": 3.01, "segregation_energy_eV": {"r²SCAN": 0.01, "PBEsol": 0.01, "RPBE": 0.01}}, "by_coverage": [{"guests_per_nm2": 1.05, "guests'_spacing_along_their_rows_and_between_those_A": [9.1, 10.4], "doubts": ["Some of these results are doubtful; see the notes after them."], "results": {"r²SCAN": {"specific_resistance_fOhm_m2": 0.169, "conductance_per_fOhm_m2": 0.9591, "perfect_crystal's_ballistic_conductance_per_fOhm_m2": 1.14, "percent_of_channels_reflected": 16.2, "program's_estimate_of_the_k_sum's_error_in_the_conductance_percent": 0.4}, "PBEsol": {"specific_resistance_fOhm_m2": 0.167, "conductance_per_fOhm_m2": 0.9614, "perfect_crystal's_ballistic_conductance_per_fOhm_m2": 1.15, "percent_of_channels_reflected": 16.1, "program's_estimate_of_the_k_sum's_error_in_the_conductance_percent": 0.4}, "LAK": {"specific_resistance_fOhm_m2": 0.174, "conductance_per_fOhm_m2": 0.9525, "perfect_crystal's_ballistic_conductance_per_fOhm_m2": 1.14, "percent_of_channels_reflected": 16.6, "program's_estimate_of_the_k_sum's_error_in_the_conductance_percent": 0.3}}, "clean_boundary's_specific_resistance_fOhm_m2": {"r²SCAN": 0.157, "PBEsol": 0.155, "LAK": 0.162}, "added_resistance_fOhm_m2": {"r²SCAN": 0.012, "PBEsol": 0.012, "LAK": 0.012}, "added_as_percent_of_the_clean": {"r²SCAN": 8, "PBEsol": 8, "LAK": 7}, "agreement": "All 3 methods with a value have it raise the resistance, by 7% to 8%.", "in_r²SCAN": {"guest's_neighbours_within_1.25_times_its_shortest_bonds_A": {"Cu": [2.47, 2.48, 2.49, 2.49, 2.5, 2.5, 2.5, 2.52, 2.52, 2.52, 2.54, 2.55]}, "widening_over_the_clean_boundary_A": -0.01, "grains'_slide_from_the_start_A": 0.01, "largest_change_in_a_distance_under_3.5_A_from_the_start_A": 0.03, "guest's_Bader_charge_e": -0.1}, "notes_on_the_results": {"doubts": ["In r²SCAN and PBEsol and LAK this cell or the clean one lacks the second, refined self-consistent run, so their difference is less sure."]}}, {"guests_per_nm2": 4.18, "guests'_spacing_along_their_rows_and_between_those_A": [4.4, 5.5], "doubts": ["Some of these results are doubtful; see the notes after them."], "results": {"r²SCAN": {"specific_resistance_fOhm_m2": 0.223, "conductance_per_fOhm_m2": 0.912, "perfect_crystal's_ballistic_conductance_per_fOhm_m2": 1.14, "percent_of_channels_reflected": 20.3, "program's_estimate_of_the_k_sum's_error_in_the_conductance_percent": 0.3}, "PBEsol": {"specific_resistance_fOhm_m2": 0.22, "conductance_per_fOhm_m2": 0.9152, "perfect_crystal's_ballistic_conductance_per_fOhm_m2": 1.15, "percent_of_channels_reflected": 20.1, "program's_estimate_of_the_k_sum's_error_in_the_conductance_percent": 0.3}, "LAK": {"specific_resistance_fOhm_m2": 0.23, "conductance_per_fOhm_m2": 0.905, "perfect_crystal's_ballistic_conductance_per_fOhm_m2": 1.14, "percent_of_channels_reflected": 20.8, "program's_estimate_of_the_k_sum's_error_in_the_conductance_percent": 0.4}}, "clean_boundary's_specific_resistance_fOhm_m2": {"r²SCAN": 0.157, "PBEsol": 0.155, "LAK": 0.162}, "added_resistance_fOhm_m2": {"r²SCAN": 0.066, "PBEsol": 0.065, "LAK": 0.068}, "added_as_percent_of_the_clean": {"r²SCAN": 42, "PBEsol": 42, "LAK": 42}, "agreement": "All 3 methods with a value have it raise the resistance, by 42%.", "in_r²SCAN": {"guest's_neighbours_within_1.25_times_its_shortest_bonds_A": {"Cu": [2.47, 2.48, 2.48, 2.49, 2.49, 2.5, 2.51, 2.52, 2.52, 2.53, 2.54, 2.54]}, "widening_over_the_clean_boundary_A": -0.05, "grains'_slide_from_the_start_A": 0.01, "largest_change_in_a_distance_under_3.5_A_from_the_start_A": 0.04, "guest's_Bader_charge_e": -0.09}, "notes_on_the_results": {"doubts": ["In r²SCAN and PBEsol and LAK this cell or the clean one lacks the second, refined self-consistent run, so their difference is less sure."]}}], "the_boundary": {"about": "In r²SCAN, for the clean boundary in the periodic bicrystal. A bond joins atoms within 3.05 Å. An atom is disturbed if its neighbours lie, as a root mean square, over a tenth of the shortest bond from their places in either grain.", "lattice_constants_A": [3.576, 3.576, 3.576], "energy_J_m2": 0.951, "excess_volume_A3_per_A2": 0.25, "repeat's_area_A2": 23.9, "the_boundary's_plane_is": "no mirror or glide plane", "disturbed_atoms_per_nm2": 41.8, "net_bonds_missing_per_nm2": 16.7, "shortest_distances_A": {"bicrystal": {"Cu–Cu": 2.31}, "bulk": {"Cu–Cu": 2.53}}}, "structure_at_4.18_guests_per_nm2": {"guest's_place_among_the_atoms_between_counted_from_0": 24, "repeat_in_the_plane_A": [[4.1288, 3.8621, 0.0], [-2.0644, 3.8621, 0.0]], "lower_crystal": {"fills_the_heights_below_A": 3.216, "vectors_A": [[-2.0644, 3.8621, 0.0], [-4.1288, -3.8621, 0.0], [0.0, -2.4828, 0.4778]], "atoms_A": [["Cu", -0.832, 3.988, 6.321]]}, "atoms_between_A": [["Cu", 1.229, 3.439, 3.451], ["Cu", -0.837, 4.816, 3.934], ["Cu", -0.84, 2.335, 4.412], ["Cu", 3.288, 3.721, 4.886], ["Cu", 1.222, 5.099, 5.373], ["Cu", 1.22, 2.615, 5.835], ["Cu", -0.844, 3.989, 6.321], ["Cu", 3.276, 5.373, 6.813], ["Cu", 1.218, 6.772, 7.273], ["Cu", 1.217, 4.267, 7.767], ["Cu", 1.207, 1.777, 8.205], ["Cu", -0.847, 3.151, 8.722], ["Cu", 3.249, 4.581, 9.267], ["Cu", 1.222, 5.975, 9.611], ["Cu", 1.203, 3.374, 10.149], ["Cu", -0.869, 4.789, 10.534], ["Cu", -0.745, 2.403, 11.437], ["Cu", 3.233, 3.693, 11.695], ["Cu", 1.235, 5.109, 11.797], ["Cu", 0.974, 0.911, 12.884], ["Cu", 0.857, 3.313, 13.269], ["Cu", 0.846, 6.024, 13.881], ["Cu", 2.921, 4.646, 14.066], ["Cu", -1.213, 3.191, 14.711], ["Ni", 0.826, 1.788, 15.207], ["Cu", 0.842, 4.278, 15.62], ["Cu", 2.888, 2.941, 16.149], ["Cu", 2.897, 5.399, 16.567], ["Cu", -1.231, 4.024, 17.082], ["Cu", 0.826, 2.642, 17.549], ["Cu", 0.833, 5.127, 18.019], ["Cu", 2.893, 3.755, 18.515], ["Cu", -1.235, 2.368, 18.983], ["Cu", 0.832, 0.99, 19.464], ["Cu", 0.83, 3.473, 19.94], ["Cu", 0.833, 5.954, 20.416], ["Cu", 2.897, 4.575, 20.903]], "upper_crystal": {"fills_the_heights_above_A": 21.137, "vectors_A": [[2.0644, -3.8621, 0.0], [4.1288, 3.8621, 0.0], [0.0, 2.4828, 0.4778]], "atoms_A": [["Cu", 2.899, 3.746, 18.509]]}}, "notes_on_the_results": {"doubts": ["In r²SCAN the guest hardly binds to this boundary, if at all, so it wouldn't gather there. Its site lies 3.0 Å from the plane, inside a grain."]}, "run_times": ["r²SCAN relaxation between two leads, in our DFT code (67 atoms): 10 s on one H200.", "r²SCAN relaxation of a bicrystal and its third vector, in our DFT code (200 atoms): 20 s on one H100.", "r²SCAN relaxation of a bicrystal and its third vector, in our DFT code (200 atoms): 293 s on 32 vCPUs (AMD EPYC 9755).", "r²SCAN relaxation between two leads, in our DFT code, 2 runs (67 to 268 atoms): 88 to 811 s each on 32 vCPUs (AMD EPYC, AMD EPYC 9755).", "r²SCAN transmission in our DFT code (396 atoms): 852 s on one H100.", "PBEsol transmission in our DFT code (396 atoms): 957 s on one H100.", "LAK transmission in our DFT code, 2 runs (99 to 396 atoms): 151 to 1,115 s each on one H100.", "r²SCAN transmission in our DFT code, 2 runs (99 atoms): 1,258 to 2,236 s each on 32 vCPUs (AMD EPYC, Intel Xeon).", "PBEsol transmission in our DFT code, 2 runs (99 atoms): 1,136 to 2,897 s each on 32 vCPUs (AMD EPYC).", "r²SCAN relaxation of a bicrystal and its third vector, in our DFT code, 2 runs (50 atoms): 69 to 132 s each on 16 vCPUs (Intel Xeon, Intel Xeon 6975P-C).", "LAK transmission in our DFT code (99 atoms): 1,600 s on 32 vCPUs (AMD EPYC)."]}